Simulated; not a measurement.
{"formula": "SrTiO3", "space_group": "Pm-3m", "property": "infrared spectrum", "method": {"name": "r²SCAN, from the harmonic vibrations at Γ and the Born charges", "program": "dft", "known_error": "In our tests of r²SCAN on 200 measured infrared and Raman lines of 41 crystals, half of the frequencies were within 1.6% and nine in ten within 7%, soft ones worst, but no intensity was compared with a measurement."}, "notes": ["By symmetry, the optical modes are 3T1u, seen in infrared spectra alone; and T2u, seen in neither.", "The lines are at their harmonic, transverse frequencies, and a negative one is imaginary. Stability away from Γ wasn't calculated. Intensities are areas, averaged over directions and for a mole of the formula as it's written. A relative one has the largest as 100, and is null where symmetry forbids the line. Only the main shares of the kinetic energy are given. A line with no motion named may still stretch bonds.", "The remaining notes are on the crystal's structure and ground state.", "The gap in r²SCAN is typically 20 to 30% too narrow, by our tests."], "caution": "Some of these results are doubtful; see the notes after them.", "values": {"infrared_active_lines": 3, "strongest_line_cm-1": null, "as_calculated_for_the_unstable_structure": {"strongest_line_cm-1": null, "its_intensity_km_per_mol": null, "total_intensity_km_per_mol": 10670, "highest_polar_longitudinal_frequency_cm-1": 772, "lines": [{"frequency_cm-1": -87, "symmetry": "T1u", "relative_intensity": 100, "raman_active": false, "kinetic_energy": "O 67%, Ti 28%", "motion": "stretches Ti–O"}, {"frequency_cm-1": 161, "symmetry": "T1u", "relative_intensity": 1, "raman_active": false, "kinetic_energy": "Sr 48%, Ti 45%"}, {"frequency_cm-1": 250, "symmetry": "T2u", "relative_intensity": null, "raman_active": false, "kinetic_energy": "O 100%"}, {"frequency_cm-1": 536, "symmetry": "T1u", "relative_intensity": 16, "raman_active": false, "kinetic_energy": "O 100%", "motion": "stretches Ti–O"}]}}, "structure": {"cell": {"a": 3.907}, "sites": [["Sr", "1a", 0, 0, 0], ["Ti", "1b", 0.5, 0.5, 0.5], ["O", "3c", 0, 0.5, 0.5]], "relaxed_in": "r²SCAN", "starting_structure": "a measured one from the Crystallography Open Database"}, "measured": ["The measured highest infrared-active phonon that isn't an LO mode is 546 cm⁻¹, at room temperature, by infrared reflectivity, on a bulk crystal (Xu et al., Nature Communications, 2024).", "A measured frequency includes anharmonicity, which a harmonic one leaves out, and a mode that the measurement doesn't see can lie higher."], "ground_state": {"method": "r²SCAN", "program": "dft", "energy_above_hull_meV_per_atom": 0, "magnetic_order": "none"}, "notes_on_the_results": {"notes": ["The mode at 87i cm⁻¹ would give the strongest line if its frequency were real. No line or strength counts as a value, since the structure is unstable.", "The Born charges, as means over directions and each element's atoms, are 2.52 for Sr, 7.14 for Ti and −3.22 for O.", "An imaginary frequency means that in r²SCAN the crystal would distort along that vibration. Moving the atoms along the vibration at 87i cm⁻¹ would lower the space group to P4mm, R3m or Amm2, or further, depending on how its components are combined."]}, "run_times": {"this_property": ["r²SCAN DFPT Γ-point phonons, permittivity and Born charges with their ground state (5 atoms, 256 k-points, 256-point k-mesh for the field's response in a reduced basis): 59 s on 4 vCPUs (Intel Xeon)."]}}